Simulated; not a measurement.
{"formula": "CoSbAs", "space_group": "P2_1/c", "property": "band gap", "method": {"name": "HSE06, without phonons or spin–orbit coupling, but for the values that name the coupling", "program": "dft", "known_error": "In our tests on eight compounds of Cr, Fe, Co or Ni without moments, HSE06's gap was always wider than the measured one, by 0.5 to 2.3 eV, about as much as it lay above plain r²SCAN's."}, "notes": ["If this gap lies between the filled and the empty d levels of Co, HSE06 may overstate it, since in pyrite it sets such levels over 1 eV farther apart than GW does (Zhang and Jiang, 2021, Front. Chem. 9, 747972).", "HSE06's band edges were sought on its k-mesh, at points where the ground state's bands lie at or near their edges, and where its own levels pointed to a narrower gap. So a place that symmetry doesn't fix is usually taken from those bands, and is only rough.", "The change that spin–orbit coupling makes to the gap is from HSE06 made self-consistent with it.", "Coordinates of k are in the reciprocal axes of the conventional cell."], "values": {"band_gap_eV": 0.1, "gap_type": "indirect", "valence_top_at": "near k = (0.42, 0, −0.3)", "conduction_bottom_at": "zone-boundary point k = (0.5, 0, 0)", "least_direct_gap_eV": 0.68, "least_direct_gap_at": "near k = (0.42, 0, 0.11)", "band_gap_with_spin_orbit_eV": 0.11, "least_direct_gap_with_spin_orbit_eV": 0.68}, "structure": {"cell": {"a": 6.181, "b": 6.107, "c": 6.209, "beta": 115.89}, "sites": [["Co", "4e", 0.2122, 0.01, 0.207], ["Sb", "4e", 0.3471, 0.6322, 0.1348], ["As", "4e", 0.1482, 0.1418, 0.8326]], "relaxed_in": "r²SCAN", "starting_structure": "a calculated one, made by putting other elements into a structure from the Materials Project or the Crystallography Open Database and relaxing it with the learned potential PET-OMat"}, "ground_state": {"method": "r²SCAN", "program": "dft", "energy_above_hull_meV_per_atom": 0, "band_gap_eV": 0.13, "band_gap_with_spin_orbit_eV": 0.14, "magnetic_order": "none"}, "run_times": {"this_property": ["HSE06 single point with band energies, 5 runs (12 atoms): from 23 s (20 k-points, bands at 3 k-points) to 80 s (72 k-points, bands at 10 k-points) on 16 vCPUs (AMD EPYC), summing to 4.1 min.", "HSE06+SOC single point with band energies (12 atoms, 20 k-points, bands at 3 k-points): 2.6 min on 16 vCPUs (AMD EPYC).", "Together these used 1.8 vCPU-hours."]}}